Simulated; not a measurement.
{"formula": "Y4SbTe2S", "space_group": "P2/m", "property": "Mössbauer parameters", "of": {"nucleus": "121Sb"}, "method": {"name": "r²SCAN+rVV10", "program": "dft", "known_error": "In our tests its isomer shifts missed 16 measured ones by 0.5 mm/s on average, and its quadrupole couplings missed 83 measured ones of various elements, three of them Sb's, by 10% in the median."}, "notes": ["The parameters are for atoms at rest. Velocities are for the γ ray of 37.13 keV. The coupling is eQVzz, for the ground level's tabulated quadrupole moment Q of −543 mb (Stone, IAEA, INDC(NDS)-0833, 2021).", "The isomer shift is against InSb, from the density at the nucleus by a straight line that is fitted to the measured shifts of 16 sites. In our tests that line put InSb itself at +0.47 mm/s, and not at zero. How well it ranks similar crystals hasn't been tested.", "Spin–orbit coupling is left out, which can move the gradients at and beside Sb and Te. In our tests it moved some heavy elements' by next to nothing, and Bi's in Bi₂Se₃ by over half."], "structure": {"cell": {"a": 7.328, "b": 4.207, "c": 7.446, "beta": 109.01}, "sites": [["Y", "2m", 0.2795, 0, 0.7847], ["Y", "2n", 0.2626, 0.5, 0.2254], ["Sb", "1a", 0, 0, 0], ["Te", "1f", 0, 0.5, 0.5], ["Te", "1g", 0.5, 0, 0.5], ["S", "1e", 0.5, 0.5, 0]], "relaxed_in": "r²SCAN+rVV10", "starting_structure": "a calculated one from the Alexandria database"}, "values": {"sites": {"Sb": {"isomer_shift_mm_per_s": 1.69, "quadrupole_coupling_mm_per_s": -0.62, "Vzz_1e21_V_per_m2": 1.42, "asymmetry": 0.67, "Vzz_axis": "along a"}}}, "ground_state": {"method": "r²SCAN+rVV10", "program": "dft", "energy_above_hull_meV_per_atom": 55, "magnetic_order": "none"}, "notes_on_the_results": {"notes": ["By Löwdin's projections, Sb's valence shell holds 1.47 s and 3.97 p electrons, of which the p orbital along the axis of Vzz holds 1.32 electrons, and the two across it 1.33 each on average. These counts move charge from anions to cations, so they compare only between sites with like neighbours, and to about 0.03 electron. In our tests an imbalance of under 0.2 electron followed the gradient poorly. In a few test crystals an s electron was worth about −19 mm/s of shift, and a p electron +1."]}, "run_times": {"this_property": ["r²SCAN+rVV10 single point with electric field gradients, 2 runs (8 atoms): 16 s (864 k-points) and 25 s (1,760 k-points) on 16 vCPUs (AMD EPYC).", "r²SCAN+rVV10 single point (8 atoms, 384 k-points): 14 s on 16 vCPUs (AMD EPYC).", "Together these used 15 vCPU-minutes."]}}